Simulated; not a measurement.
{"formula": "Cs5TaO4F2", "space_group": "Amm2", "property": "Bader charges", "method": {"name": "r²SCAN+rVV10, with Bader's analysis of the density", "program": "our DFT code", "known_error": "In our tests on over 100 crystals, our DFT code's and VASP's mean charges of an element differed by 0.01 e in the median, and by about 0.3 e at most, in perchlorates, where our DFT code's match a calculation with all the electrons."}, "notes": ["A Bader charge is not an oxidation state: in a salt it's usually smaller, and in an alloy it also counts how the atoms share the space.", "Our own script averages the atoms' charges, and gives any maximum of the density on a bond between two like atoms of a non-metal or metalloid to those atoms.", "The values leave out spin–orbit coupling.", "The remaining notes are on the crystal's structure and ground state.", "In a wide-gap oxide of Ti, V, Nb, Ta, Mo or W, the gap in r²SCAN+rVV10 is typically 0 to 15% below the measured edge of absorption, by our tests."], "values": {"mean_charges_e": {"Cs": 0.86, "Ta": 2.72, "O": -1.31, "F": -0.88}, "mean_basin_volumes_Å3": {"Cs": 35.3, "Ta": 12.8, "O": 19.7, "F": 17.7}}, "structure": {"cell": {"a": 8.411, "b": 10.628, "c": 6.888}, "sites": [["Cs", "2a", 0, 0, 0], ["Cs", "8f", 0.2632, 0.1795, 0.4918], ["Ta", "2b", 0.5, 0, -0.0045], ["O", "4c", 0.3202, 0, 0.152], ["O", "4e", 0.5, 0.142, 0.8376], ["F", "4d", 0, 0.2266, 0.7513]], "relaxed_in": "r²SCAN+rVV10", "starting_structure": "a calculated one from the Alexandria database"}, "ground_state": {"method": "r²SCAN+rVV10", "program": "our DFT code", "energy_above_hull_meV_per_atom": 27, "magnetic_order": "none"}, "run_times": {"this_property": ["Our DFT code, r²SCAN+rVV10 single point with Bader charges (12 atoms, 144 k-points): 46 s on 4 vCPUs (Intel Xeon)."]}}